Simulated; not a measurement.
{"formula": "Sc2CoIr5B2", "space_group": "P4/mbm", "property": "Mössbauer parameters", "of": {"nucleus": "193Ir"}, "method": {"name": "r²SCAN", "program": "dft", "known_error": "These runs use the DFT code's usual PAW data, as the ground state did."}, "notes": ["The hyperfine field rests on the calculated magnetic order, leaves out its orbital and dipolar parts, which can be as large, and isn't given as a value. It has hardly been tested at this nucleus, and may be several times off.", "Spin–orbit coupling is left out, which can move the gradients at and beside Ir. In our tests it moved some heavy elements' by next to nothing, and Bi's in Bi₂Se₃ by over half.", "The gradients are those of the magnetic state, whose order, uneven filling of the orbitals or slight distortion can give a site a gradient or an asymmetry that the structure's symmetry forbids.", "The remaining notes are on the crystal's structure and ground state.", "r²SCAN puts the magnetic metals Cr, Fe and Co too low in energy beside many of their compounds, so one that has been made can seem unstable, most of all where that element is among its competing phases.", "r²SCAN can give a metal moments that are too large, or that the real one lacks, and can choose the wrong order."], "structure": {"cell": {"a": 9.39, "c": 2.994}, "sites": [["Sc", "4g", 0.1767, 0.6767, 0], ["Co", "2a", 0, 0, 0], ["Ir", "2c", 0, 0.5, 0.5], ["Ir", "8j", 0.0696, 0.2163, 0.5], ["B", "4g", 0.374, 0.874, 0]], "relaxed_in": "r²SCAN", "starting_structure": "a calculated one from the Materials Project"}, "values": {"sites": {"Ir1": {"isomer_shift_mm_per_s": 0.23, "quadrupole_splitting_mm_per_s": 2.88, "Vzz_1e21_V_per_m2": 17.1, "asymmetry": 0.77, "Vzz_axis": "along c", "contact_hyperfine_field_T": null}, "Ir2": {"isomer_shift_mm_per_s": 0.03, "quadrupole_splitting_mm_per_s": -0.81, "Vzz_1e21_V_per_m2": -5.22, "asymmetry": 0.08, "Vzz_axis": "at right angles to c", "contact_hyperfine_field_T": null}}, "mean_isomer_shift_mm_per_s": 0.07}, "ground_state": {"method": "r²SCAN", "program": "dft", "energy_above_hull_meV_per_atom": 17, "magnetic_order": "ferrimagnetic"}, "notes_on_the_results": {"notes": ["The parameters are for atoms at rest. Velocities are for the γ ray of 73 keV. The splitting has the sign of eQVzz, for the ground level's tabulated quadrupole moment Q of +751 mb (Stone, IAEA, INDC(NDS)-0833, 2021). A site's number counts its element's sites in the structure's order.", "At Ir1 the calculation gives a contact hyperfine field of +7.6 T, counted as positive along the crystal's net spin moment.", "At Ir2 the calculation gives a contact hyperfine field of +4.4 T, counted as positive along the crystal's net spin moment.", "By Löwdin's projections in the DFT code, Ir1's d orbitals hold 7.88 electrons, and dxy + dx²−y² − (dxz + dyz)/2 − dz² is +0.10, with z along the axis of Vzz; Ir2's d orbitals hold 7.98 electrons, and dxy + dx²−y² − (dxz + dyz)/2 − dz² is +0.09, with z along the axis of Vzz. These counts move charge from anions to cations, so they compare only between sites with like neighbours, and to about 0.03 electron. A positive imbalance makes Vzz more positive, but uneven p orbitals, which aren't counted, often outweigh it.", "The isomer shift is against Ir metal, from the density at the nucleus by a straight line that is fitted to the measured shifts of 7 sites. So few sites make the known error itself unsure, and five of them are complex ions, which we calculated in salts of our own choice.", "The remaining notes are on the crystal's structure and ground state.", "Spin–orbit coupling takes the ground state's density of states at the Fermi level from 0.26 to 0.40 per eV per atom."]}, "run_times": {"this_property": ["r²SCAN single point with electric field gradients (40 atoms, 192 k-points, spin-polarised): 3.6 min on 16 vCPUs (Intel Xeon).", "r²SCAN single point with electric field gradients on a coarser k-mesh as a check (40 atoms, 175 k-points, spin-polarised): 3.2 min on 16 vCPUs (Intel Xeon).", "r²SCAN single point (40 atoms, 160 k-points, spin-polarised): 2.4 min on 16 vCPUs (AMD EPYC).", "Together these used 2.5 vCPU-hours."]}}